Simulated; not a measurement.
{"material": "amorphous SiO₂/largely crystalline HfO₂ with an oxide layer of Dy, at 10.9×10¹⁴ cations/cm²", "family": "thinner and thicker dipole layers between amorphous silica and largely crystalline hafnia", "design": {"dopant": "Dy", "codopant": null, "share": 50, "cations": 12}, "added_cations_1e14_per_cm2": {"Dy": 10.88}, "method": "Learned potentials made this structure. NEP89 quenched the two films, and PET-MAD relaxed them, and then, with every mass set to 25 u, melted the middle of the stack at 5000 K, held it at 3200 K for 4.5 ps, cooled it to 1400 K in 9 ps and then to 100 K, and relaxed it. r²SCAN in our DFT code at 500 eV (PAW, Γ point, dipole correction) then relaxed it for up to 12 steps, towards 0.12 eV/Å. Atoms tagged 0 stayed where the potentials put them, and those tagged 2 moved as one body. The undoped stacks' and crystalline oxides' values were calculated beforehand in our DFT code, with the same PAW files. A threshold shift is the vacuum step of a blank, which is the same stack with a layer of HfO₂, less this stack's. The learned potential is poor for open 4f shells, so it melted Y in place of Dy, and only the DFT relaxation tells the two apart. There Dy is trivalent, with its 4f electrons held in the core, so their levels are left out of the gap. The blank's layer has as many cations as this one. What HSE06 adds to the blank is taken from a blank with eight. No cell was tested for whether bonds still join the silica to the hafnia.", "check_against_measurements": "At this dose the method failed its check. With La, Al and Y, mean shifts from the blank were 0.37 V off, where predicting no shift gives 0.29, though the three came out in the measured order. From the stack with no layer, which wasn't the check's zero, they were 0.20 V off. The measured values were interpolated or scaled from other doses, and the other elements and quantities are unchecked at this one. Measured with Dy alone, in other stacks: about −0.25 V from a 1 nm cap, of which an unknown share reached the interface (Van Elshocht et al., Journal of Vacuum Science and Technology B 27, 209, 2009).", "limits": "There is no silicon channel, gate metal or fixed charge, and the layer was put at the interface by hand. The potentials have no explicit long-range electrostatics. PET-MAD's energies favour large dipoles more than r²SCAN's do, so it probably exaggerates differences between layers. The slab's free faces can set its gap. The melt's height is fixed by an assumed volume for each oxide, which the added thickness mostly repeats.", "note": "This is one small glass. Its step scatters from glass to glass by 0.6 to 1.2 V, depending on the layer, so only the mean of many is a prediction. A state's shares are as our DFT code divides it among the atoms, and another division would give other shares.", "caution": "Some of these results are doubtful; see the notes after them.", "zero_of_the_shifts": "The blank only adds HfO₂ to HfO₂, which should shift nothing, yet its vacuum step lies 0.41 ± 0.05 V from that of the stack with no layer, for an unknown cause. So the zero of these shifts is unsure by about that much, and those from the blank were mostly more negative than the measured ones.", "threshold_shift_of_all_cells_V": {"mean": -0.648, "standard_error": 0.07, "cells": 127, "mean_from_the_stack_with_no_layer": -0.243}, "r2SCAN": {"vacuum_step_hafnia_less_silica_eV": -1.552, "slab_gap_eV": 3.668, "highest_filled_state_shares": {"Si": 0.0, "O": 0.95, "Hf": 0.0, "Dy": 0.05}, "lowest_empty_state_shares": {"Si": 0.0, "O": 0.4, "Hf": 0.6, "Dy": 0.0}, "threshold_shift_V": -0.3, "largest_force_left_eV_per_angstrom": 0.087, "dopants": {"Dy": {"effective_coordination_number": 5.09, "oxygen_bond_angstrom": 2.262, "share_of_its_oxygens_on_Si": 0.51, "share_of_its_oxygens_on_Hf": 0.49}}, "Si_O_Si_bridges": 39, "oxygens_on_one_Si": 18, "O_O_bonds": 0}, "structure_from_the_learned_potentials": {"cell_angstrom": [10.5, 10.5, 31.0], "elements": "Si O O O O O O Si O Si O O Si O Si Si O O O O O O O Si O Si Si Si O Si O O Si O Si O O O Si Si O O O O O O Si Si O O O O O O Si Si O O O O O Si Si O O O O Si O Si O Si Hf O O Hf O O Hf Hf Hf O O Hf O O Hf O O O O O O Hf Hf O O Hf O O O O O O O O Hf O O Hf O O Hf Hf O O Hf O O O O O O Hf O Hf O O O Hf O O O Hf Hf Hf Hf O O O O O Hf Hf O O O O O O Dy O O O O O O Dy O Dy O Dy Dy O Dy O O Dy Dy Dy Dy Dy O Dy", "tags": "111010101010111010011001010101100011111010010110000111001101001101000001211112221112221121212212111211121112221221221211222121111212212121212222111111111111111111111111111111", "positions_angstrom": [[0.949, 9.016, 11.431], [4.625, 1.254, 12.24], [0.503, 7.501, 12.04], [4.388, 4.452, 6.333], [2.771, 6.113, 12.455], [7.135, 4.186, 6.266], [2.578, 3.027, 11.885], [8.097, 5.47, 6.641], [7.949, 3.399, 18.522], [2.338, 1.19, 6.077], [6.559, 1.535, 10.036], [5.652, 2.505, 7.71], [5.774, 7.585, 9.895], [7.103, 6.548, 10.148], [9.585, 6.595, 17.291], [0.326, 8.301, 8.702], [6.836, 0.054, 13.501], [5.387, 7.601, 8.31], [7.51, 8.94, 7.244], [7.053, 2.352, 12.472], [8.055, 7.982, 13.54], [2.685, 3.723, 8.045], [7.8, 0.941, 7.834], [1.036, 3.273, 11.327], [9.202, 10.196, 5.688], [6.619, 2.867, 10.981], [0.176, 9.542, 6.02], [1.161, 6.02, 12.399], [9.549, 5.746, 5.94], [3.904, 2.345, 11.257], [2.281, 9.57, 12.199], [5.148, 8.707, 6.048], [6.307, 1.23, 8.482], [0.181, 9.492, 7.634], [4.304, 6.583, 12.256], [4.34, 8.059, 13.068], [9.485, 8.145, 9.571], [4.529, 6.923, 10.688], [7.35, 5.154, 9.349], [5.132, 10.328, 6.305], [0.792, 4.9, 11.288], [1.743, 5.409, 6.105], [5.978, 4.854, 8.547], [9.982, 5.219, 18.061], [0.517, 6.892, 7.912], [3.47, 1.806, 9.779], [3.077, 9.076, 13.535], [0.481, 6.482, 6.338], [0.49, 7.967, 5.552], [2.345, 2.781, 5.62], [3.814, 0.568, 5.76], [6.368, 8.892, 10.585], [1.396, 8.803, 9.872], [0.025, 2.655, 12.398], [2.765, 4.144, 6.475], [6.256, 7.944, 6.98], [7.653, 3.97, 10.416], [3.955, 10.06, 14.451], [8.501, 5.274, 8.216], [5.102, 3.449, 11.057], [6.557, 0.323, 5.642], [7.849, 10.387, 6.573], [5.917, 1.366, 13.287], [5.357, 5.638, 12.953], [1.267, 0.123, 5.448], [1.023, 2.662, 9.805], [5.297, 0.058, 7.93], [2.272, 2.344, 8.79], [1.971, 1.234, 7.661], [5.749, 4.013, 7.156], [7.004, 6.656, 6.361], [4.859, 9.187, 17.68], [10.052, 2.229, 25.117], [10.274, 7.199, 21.104], [9.338, 2.059, 20.8], [8.563, 7.808, 20.252], [1.12, 1.542, 14.887], [3.655, 3.978, 25.544], [2.212, 7.476, 24.022], [4.803, 5.726, 25.11], [1.204, 5.745, 21.405], [4.791, 7.439, 21.306], [7.132, 0.479, 21.907], [10.051, 5.728, 25.126], [6.052, 5.727, 23.525], [6.094, 0.476, 25.491], [5.721, 2.062, 21.497], [0.21, 7.399, 16.466], [8.903, 7.479, 25.552], [4.868, 9.154, 19.349], [8.906, 0.485, 25.552], [1.608, 0.493, 21.841], [8.904, 3.977, 25.547], [4.801, 9.224, 25.116], [0.921, 9.119, 21.368], [0.802, 9.222, 23.54], [9.678, 9.648, 20.541], [8.644, 3.881, 16.712], [3.192, 3.418, 14.831], [0.846, 3.98, 25.49], [7.264, 7.596, 21.859], [1.741, 0.407, 17.281], [2.034, 3.931, 21.96], [3.33, 9.225, 23.728], [10.114, 9.821, 11.946], [3.657, 8.006, 17.658], [3.506, 7.481, 19.726], [8.582, 2.23, 23.728], [0.846, 0.478, 25.49], [7.468, 7.478, 24.019], [8.89, 2.708, 15.112], [3.654, 7.476, 25.543], [10.053, 9.228, 25.127], [5.979, 5.722, 21.181], [8.581, 9.23, 23.741], [3.326, 5.727, 23.727], [8.309, 0.604, 19.754], [0.809, 2.227, 23.535], [5.06, 3.884, 20.775], [0.008, 4.321, 20.567], [0.8, 5.731, 23.538], [3.333, 2.225, 23.734], [6.095, 3.983, 25.491], [0.783, 2.348, 21.392], [3.655, 0.474, 25.547], [5.825, 9.344, 21.325], [6.511, 1.75, 19.693], [1.597, 2.172, 19.66], [2.179, 9.062, 19.822], [7.469, 0.48, 24.024], [9.089, 0.668, 18.007], [8.58, 5.73, 23.737], [6.094, 7.473, 25.486], [0.014, 0.91, 16.545], [7.466, 3.98, 24.018], [8.6, 3.983, 20.266], [4.801, 2.227, 25.123], [4.441, 0.179, 17.334], [6.055, 2.233, 23.54], [7.347, 3.933, 21.867], [0.845, 7.479, 25.5], [6.055, 9.223, 23.533], [2.217, 3.976, 24.018], [2.218, 0.476, 24.02], [5.204, 5.985, 19.131], [7.702, 5.822, 20.093], [1.966, 8.291, 14.418], [4.532, 0.497, 21.274], [0.08, 2.974, 16.982], [0.567, 5.729, 13.867], [6.328, 6.463, 17.223], [3.597, 2.705, 17.941], [4.798, 6.375, 15.684], [2.187, 7.489, 21.899], [6.078, 8.664, 16.741], [8.464, 5.932, 16.228], [1.926, 5.028, 16.518], [6.164, 8.699, 14.378], [6.436, 4.256, 16.621], [8.329, 8.368, 11.288], [5.464, 2.078, 14.64], [10.11, 8.122, 14.416], [2.594, 6.925, 16.051], [9.706, 10.163, 15.094], [5.094, 4.347, 14.707], [2.253, 5.88, 19.665], [7.25, 9.337, 19.876], [9.346, 1.227, 13.526], [1.091, 3.733, 14.867], [2.991, 0.629, 19.063], [5.475, 3.46, 18.512], [3.323, 1.367, 15.683], [8.667, 7.538, 18.248], [1.546, 4.021, 18.344]]}, "structure_after_r2SCAN": {"cell_angstrom": [10.5, 10.5, 31.0], "elements": "Si O O O O O O Si O Si O O Si O Si Si O O O O O O O Si O Si Si Si O Si O O Si O Si O O O Si Si O O O O O O Si Si O O O O O O Si Si O O O O O Si Si O O O O Si O Si O Si Hf O O Hf O O Hf Hf Hf O O Hf O O Hf O O O O O O Hf Hf O O Hf O O O O O O O O Hf O O Hf O O Hf Hf O O Hf O O O O O O Hf O Hf O O O Hf O O O Hf Hf Hf Hf O O O O O Hf Hf O O O O O O Dy O O O O O O Dy O Dy O Dy Dy O Dy O O Dy Dy Dy Dy Dy O Dy", "tags": "111010101010111010011001010101100011111010010110000111001101001101000001211112221112221121212212111211121112221221221211222121111212212121212222111111111111111111111111111111", "positions_angstrom": [[1.013, 8.921, 11.382], [4.631, 1.201, 12.189], [0.602, 7.404, 11.982], [4.388, 4.452, 6.333], [2.827, 5.914, 12.42], [7.135, 4.186, 6.266], [2.542, 2.941, 11.85], [8.097, 5.47, 6.641], [8.007, 2.993, 18.267], [2.338, 1.19, 6.077], [6.571, 1.546, 10.032], [5.652, 2.505, 7.71], [5.736, 7.556, 9.89], [7.11, 6.581, 10.121], [9.599, 6.295, 17.065], [0.326, 8.301, 8.702], [6.943, -0.046, 13.233], [5.387, 7.601, 8.31], [7.51, 8.94, 7.244], [6.972, 2.397, 12.466], [8.099, 7.863, 13.394], [2.685, 3.723, 8.045], [7.8, 0.941, 7.834], [1.014, 3.203, 11.269], [9.202, 10.196, 5.688], [6.575, 2.892, 10.965], [0.176, 9.542, 6.02], [1.215, 5.907, 12.313], [9.549, 5.746, 5.94], [3.887, 2.29, 11.229], [2.368, 9.447, 12.125], [5.148, 8.707, 6.048], [6.307, 1.23, 8.482], [0.181, 9.492, 7.634], [4.351, 6.401, 12.19], [4.381, 7.854, 13.027], [9.492, 8.163, 9.575], [4.518, 6.797, 10.631], [7.347, 5.171, 9.346], [5.132, 10.328, 6.305], [0.806, 4.827, 11.183], [1.743, 5.409, 6.105], [5.978, 4.854, 8.547], [9.946, 4.93, 17.888], [0.517, 6.892, 7.912], [3.46, 1.763, 9.752], [3.138, 8.915, 13.453], [0.481, 6.482, 6.338], [0.49, 7.967, 5.552], [2.345, 2.781, 5.62], [3.814, 0.568, 5.76], [6.257, 8.875, 10.61], [1.445, 8.747, 9.824], [0.025, 2.606, 12.363], [2.765, 4.144, 6.475], [6.256, 7.944, 6.98], [7.62, 3.995, 10.427], [4.072, 9.893, 14.312], [8.501, 5.274, 8.216], [5.041, 3.428, 11.002], [6.557, 0.323, 5.642], [7.849, 10.387, 6.573], [5.965, 1.25, 13.192], [5.447, 5.474, 12.837], [1.267, 0.123, 5.448], [0.984, 2.596, 9.758], [5.297, 0.058, 7.93], [2.272, 2.344, 8.79], [1.971, 1.234, 7.661], [5.749, 4.013, 7.156], [7.004, 6.656, 6.361], [4.872, 8.909, 17.441], [10.119, 1.931, 24.816], [10.333, 6.906, 20.804], [9.375, 1.786, 20.514], [8.617, 7.527, 19.97], [1.136, 1.289, 14.667], [3.722, 3.68, 25.243], [2.279, 7.179, 23.721], [4.87, 5.428, 24.809], [1.263, 5.452, 21.111], [4.85, 7.144, 21.063], [7.195, 0.19, 21.614], [10.118, 5.43, 24.825], [6.119, 5.429, 23.224], [6.161, 0.178, 25.19], [5.773, 1.747, 21.207], [0.258, 7.115, 16.312], [8.97, 7.182, 25.251], [4.913, 8.837, 19.104], [8.973, 0.187, 25.251], [1.661, 0.198, 21.54], [8.971, 3.679, 25.246], [4.868, 8.926, 24.815], [0.961, 8.828, 21.071], [0.869, 8.924, 23.239], [9.716, 9.358, 20.259], [8.671, 3.594, 16.478], [3.258, 3.195, 14.613], [0.912, 3.682, 25.189], [7.337, 7.281, 21.568], [1.816, 0.142, 17.069], [2.098, 3.638, 21.667], [3.397, 8.927, 23.427], [10.19, 9.741, 11.888], [3.664, 7.75, 17.409], [3.548, 7.183, 19.489], [8.649, 1.932, 23.427], [0.913, 0.181, 25.189], [7.535, 7.181, 23.718], [8.878, 2.398, 14.942], [3.721, 7.179, 25.242], [10.12, 8.93, 24.826], [6.041, 5.423, 20.891], [8.648, 8.933, 23.44], [3.393, 5.429, 23.426], [8.343, 0.323, 19.495], [0.876, 1.93, 23.234], [5.127, 3.567, 20.486], [0.082, 4.021, 20.296], [0.867, 5.434, 23.237], [3.4, 1.928, 23.432], [6.162, 3.686, 25.19], [0.821, 2.064, 21.103], [3.722, 0.177, 25.246], [5.878, 9.034, 21.045], [6.486, 1.388, 19.386], [1.656, 1.874, 19.394], [2.218, 8.777, 19.544], [7.536, 0.182, 23.723], [9.15, 0.347, 17.772], [8.647, 5.432, 23.436], [6.161, 7.175, 25.185], [0.09, 0.648, 16.366], [7.532, 3.682, 23.717], [8.681, 3.727, 19.936], [4.868, 1.929, 24.822], [4.497, -0.076, 17.147], [6.122, 1.935, 23.239], [7.431, 3.659, 21.553], [0.912, 7.181, 25.199], [6.122, 8.925, 23.232], [2.284, 3.678, 23.717], [2.285, 0.178, 23.718], [5.223, 5.717, 18.896], [7.723, 5.533, 19.757], [2.015, 8.152, 14.328], [4.58, 0.186, 21.03], [0.126, 2.704, 16.757], [0.625, 5.588, 13.771], [6.377, 6.184, 17.031], [3.62, 2.442, 17.636], [4.773, 5.991, 15.582], [2.257, 7.194, 21.591], [6.081, 8.381, 16.486], [8.529, 5.653, 15.957], [1.893, 4.747, 16.285], [6.227, 8.62, 14.207], [6.509, 4.01, 16.437], [8.269, 8.454, 11.239], [5.53, 1.795, 14.626], [10.155, 7.868, 14.296], [2.633, 6.617, 15.82], [9.762, 9.903, 14.946], [5.176, 4.098, 14.528], [2.298, 5.588, 19.372], [7.294, 9.037, 19.6], [9.474, 0.972, 13.396], [1.148, 3.486, 14.624], [3.044, 0.316, 18.862], [5.525, 3.115, 18.244], [3.376, 1.171, 15.539], [8.648, 7.261, 17.965], [1.609, 3.732, 18.102]]}, "notes_on_the_results": {"known_limit": "Where our DFT code holds a lanthanide's 4f shell in the core, it uses pslibrary's PAW files with an added f projector. That projector was set by agreement with VASP, so a repeat in VASP isn't wholly independent. "}, "run_times": ["melt and quench of 2 cells with the learned potential PET-MAD, 64 runs (174 atoms): 2,479 to 5,408 s each on 4 vCPUs (AMD EPYC, Intel Xeon).", "r²SCAN relaxation in our DFT code, 127 runs (174 atoms): 151 to 1,354 s each on 16 vCPUs (AMD EPYC, Intel Xeon).", "HSE06 single point in our DFT code, 4 runs (174 atoms): 646 to 1,273 s each on 16 vCPUs (AMD EPYC, Intel Xeon)."]}